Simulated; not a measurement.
{"formula": "Ti2SnN", "space_group": "R3m", "property": "Bader charges", "method": {"name": "r²SCAN, with Bader's analysis of the density", "program": "our DFT code", "known_error": "In our tests on over 100 crystals, our DFT code's and VASP's mean charges of an element differed by 0.01 e in the median, and by about 0.3 e at most, in perchlorates, where our DFT code's match a calculation with all the electrons."}, "notes": ["Sites are numbered by element in the order of the structure's list, and are given only where an element's atoms differ by 0.05 e or more.", "A Bader charge is not an oxidation state: in a salt it's usually smaller, and in an alloy it also counts how the atoms share the space.", "Our own script averages the atoms' charges, and gives any maximum of the density on a bond between two like atoms of a non-metal or metalloid to those atoms.", "Electrons between the atoms, as in an electride, count as an atom's unless the density has a maximum there.", "The values leave out spin–orbit coupling."], "values": {"mean_charges_e": {"Ti": 1.39, "Sn": -0.87, "N": -1.92}, "charges_of_unlike_sites_e": {"Ti1": 1.45, "Ti2": 1.34}, "mean_basin_volumes_Å3": {"Ti": 10.3, "Sn": 24.5, "N": 11.9}}, "structure": {"cell": {"a": 3.092, "c": 20.69}, "sites": [["Ti", "3a", 0, 0, 0], ["Ti", "3a", 0, 0, 0.2239], ["Sn", "3a", 0, 0, 0.4444], ["N", "3a", 0, 0, 0.6129]], "relaxed_in": "r²SCAN", "starting_structure": "a calculated one from the Alexandria database"}, "ground_state": {"method": "r²SCAN", "program": "our DFT code", "energy_above_hull_meV_per_atom": 30, "magnetic_order": "none"}, "notes_on_the_results": {"notes": ["The remaining notes are on the crystal's structure and ground state.", "Another structure of this formula, one from OQMD in space group P6_3/mmc, lies 20 meV per atom below the crystal."]}, "run_times": {"this_property": ["Our DFT code, r²SCAN single point with Bader charges (4 atoms, 4,624 k-points): 28 s on 4 vCPUs (Intel Xeon)."]}}